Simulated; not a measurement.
{"formula": "TiFeCoGe", "space_group": "F-43m", "property": "magnetic moments under pressure", "method": {"name": "r²SCAN, from cells of slightly less and more volume with the shape and atoms relaxed, at 0 K", "program": "dft", "known_error": "In our tests of r²SCAN on three strongly magnetic metals, the net moment's fall with pressure was within 12% of the measured one in two of them, but three times too small in YFe₂, and in 29 crystals whose d ln m/d ln V was 1 or more, another meta-GGA found no magnetic order in half, and typically differed by a factor of two in the rest."}, "notes": ["The remaining notes are on the crystal's structure and ground state.", "r²SCAN puts the magnetic metals Cr, Fe and Co too low in energy beside many of their compounds, so one that has been made can seem unstable, most of all where that element is among its competing phases.", "r²SCAN can give a metal moments that are too large, or that the real one lacks, and can choose the wrong order."], "caution": "The crystal's structure or ground state is in some doubt; see the notes after the results.", "structure": {"cell": {"a": 5.806}, "sites": [["Ti", "4a", 0, 0, 0], ["Fe", "4c", 0.25, 0.25, 0.25], ["Co", "4d", 0.75, 0.75, 0.75], ["Ge", "4b", 0.5, 0.5, 0.5]], "relaxed_in": "r²SCAN", "starting_structure": "a calculated one from the Materials Project"}, "values": {"log_moment_slope_with_log_volume": 2.34, "hydrostatic_bulk_modulus_GPa": 182}, "ground_state": {"method": "r²SCAN", "program": "dft", "energy_above_hull_meV_per_atom": 82, "magnetic_order": "antiferromagnetic"}, "notes_on_the_results": {"notes": ["With 2% less and more volume (steps of 0.02 in ln V), and the shape and atoms relaxed, in the same magnetic order, the pressure changes by +3.83 and −3.45 GPa, which is a bulk modulus of 182 GPa.", "The integral of the spin density's size, which is 0.72 μB per atom, changes by −4.57% when squeezed and by +4.78% when stretched, so d ln m/d ln V is 2.34.", "The remaining notes are on the crystal's structure and ground state.", "In its magnetic order, a distortion strains the crystal by up to 2.8%, which is averaged out in the structure that is given."]}, "run_times": {"this_property": ["r²SCAN relaxation in a fixed cell, 5 runs (8 atoms, 864 k-points, spin-polarised, 1 step): 19 to 40 s each on 16 vCPUs (Intel Xeon), summing to 2.5 min."]}}